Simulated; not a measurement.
{"formula": "SrAl4S7", "space_group": "Pmn2_1", "property": "band gap under pressure", "method": {"name": "r²SCAN, from cells of slightly less and more volume with the shape and atoms relaxed, at 0 K", "program": "dft", "known_error": "In our tests of r²SCAN on nine mostly stiff crystals without moments, the gap's dE/d ln V was on average 1.0 eV from the measured one and its dE/dP 7 meV per GPa, though a soft crystal's error per GPa can be many times that."}, "notes": ["The remaining notes are on the crystal's structure and ground state.", "The gap in r²SCAN is typically 20 to 30% too narrow, by our tests."], "caution": "Some of these results are doubtful; see the notes after them.", "values": {"gap_slope_with_pressure_meV_per_GPa": -225, "gap_slope_with_log_volume_eV": 4.5, "least_direct_gap_slope_with_log_volume_eV": null, "hydrostatic_bulk_modulus_GPa": 20.0}, "structure": {"cell": {"a": 14.989, "b": 6.253, "c": 5.93}, "sites": [["Sr", "2a", 0, 0.1087, 0], ["Al", "4b", 0.1196, 0.662, 0.3215], ["Al", "4b", 0.248, 0.1774, 0.3348], ["S", "2a", 0, 0.8427, 0.4415], ["S", "4b", 0.1164, 0.3177, 0.4188], ["S", "4b", 0.1196, 0.7047, 0.9458], ["S", "4b", 0.248, 0.826, 0.4465]], "relaxed_in": "r²SCAN", "starting_structure": "a calculated one from the Alexandria database"}, "ground_state": {"method": "r²SCAN", "program": "dft", "energy_above_hull_meV_per_atom": 42, "band_gap_eV": 3.83, "magnetic_order": "none"}, "notes_on_the_results": {"notes": ["With 2% less and more volume (steps of 0.02 in ln V), and the shape and atoms relaxed, the pressure changes by +0.42 and −0.38 GPa, which is a bulk modulus of 20.0 GPa. Each 1% of volume changes a by 0.29%, b by 0.25% and c by 0.46%.", "The r²SCAN gap changes by −92 meV when squeezed and by +88 meV when stretched, so dE/d ln V is 4.50 eV and dE/dP is −224.6 meV per GPa.", "The least direct gap changes by −42 meV when squeezed and by +52 meV when stretched. Those make no single slope. The squeezed side alone gives a dE/d ln V of 2.08 eV and the stretched side 2.62, and neither counts as a result."]}, "run_times": {"this_property": ["r²SCAN relaxation in a fixed cell, 8 runs (24 atoms, 80 k-points): from 23 s (3 steps) to 54 s (6 steps) on 16 vCPUs (AMD EPYC), summing to 4.8 min.", "r²SCAN single point with band energies, 3 runs (24 atoms, 18 k-points): from 13 s (bands at 26 k-points) to 18 s (bands at 45 k-points) on 16 vCPUs (AMD EPYC), summing to 46 s.", "Together these used 90 vCPU-minutes."]}}